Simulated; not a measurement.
{"material": "amorphous SiO₂/largely crystalline HfO₂ with an oxide layer of 75% Sn and 25% Na", "family": "dipole layers between amorphous silica and largely crystalline hafnia", "design": {"dopant": "Na", "codopant": "Sn", "share": 75}, "added_cations_1e14_per_cm2": {"Na": 1.81, "Sn": 5.44}, "method": "Learned potentials made this structure. NEP89 quenched the two films, and PET-MAD relaxed them, and then, with every mass set to 25 u, melted the middle of the stack at 5000 K, held it at 3200 K for 4.5 ps, cooled it to 1400 K in 9 ps and then to 100 K, and relaxed it. r²SCAN at 500 eV (PAW, Γ point, dipole correction) then relaxed it for up to 12 steps, towards 0.12 eV/Å. Atoms tagged 0 stayed where the potentials put them, and those tagged 2 moved as one body. The undoped stacks' and crystalline oxides' values were calculated beforehand in the DFT code, with the same PAW files. A threshold shift is the vacuum step of a blank, which is the same stack with a layer of HfO₂, less this stack's.", "check_against_measurements": "This method missed its check: for six elements, differences between mean shifts were 0.32 V off, where 0.25 was allowed and predicting no change gives 0.44. That supports a large change's direction, and not its size. The other quantities are unchecked. No measured shift was compared for Na. No measured shift was compared for Sn.", "limits": "There is no silicon channel, gate metal or fixed charge, and the layer was put at the interface by hand. The potentials have no explicit long-range electrostatics. PET-MAD's energies favour large dipoles more than r²SCAN's do, so it probably exaggerates differences between layers. The slab's free faces can set its gap. The melt's height is fixed by an assumed volume for each oxide, which the added thickness mostly repeats.", "note": "This is one small glass. Its step scatters from glass to glass by 0.6 to 1.2 V, depending on the layer, so only the mean of many is a prediction. A state's shares are as the DFT code divides it among the atoms, and another division would give other shares.", "zero_of_the_shifts": "The blank only adds HfO₂ to HfO₂, which should shift nothing, yet its vacuum step lies 0.26 ± 0.05 V from that of the stack with no layer, for an unknown cause. So the zero of these shifts is unsure by about that much, and those from the blank were mostly more negative than the measured ones.", "threshold_shift_of_all_cells_V": {"mean": -0.454, "standard_error": 0.077, "cells": 123, "mean_from_the_stack_with_no_layer": -0.196}, "r2SCAN": {"vacuum_step_hafnia_less_silica_eV": -3.777, "slab_gap_eV": 0.344, "highest_filled_state_shares": {"O": 0.93, "Si": 0.07, "Hf": 0.0, "Na": 0.0, "Sn": 0.0}, "lowest_empty_state_shares": {"O": 0.59, "Si": 0.04, "Hf": 0.05, "Na": 0.01, "Sn": 0.31}, "threshold_shift_V": 2.169, "largest_force_left_eV_per_angstrom": 0.105, "dopants": {"Na": {"effective_coordination_number": 4.28, "oxygen_bond_angstrom": 2.37, "share_of_its_oxygens_on_Si": 0.67, "share_of_its_oxygens_on_Hf": 0.22}, "Sn": {"effective_coordination_number": 5.24, "oxygen_bond_angstrom": 2.036, "share_of_its_oxygens_on_Si": 0.48, "share_of_its_oxygens_on_Hf": 0.48}}, "Si_O_Si_bridges": 40, "oxygens_on_one_Si": 16, "O_O_bonds": 0}, "structure_from_the_learned_potentials": {"cell_angstrom": [10.5, 10.5, 29.0], "elements": "O O O Si O Si O Si O O O Si Si O Si O Si O O Si O O O Si Si O O O Si Si O Si O Si O Si O Si O Si O O Si O Si O O O O Si O O O O O O O O O O Si O Si O Si O O O O O Si O Hf Hf O Hf O O O O O O Hf O Hf Hf O Hf O Hf O O O O O Hf Hf Hf O O Hf O Hf O O O O Hf Hf O O O Hf O O O Hf O O Hf O O O Hf O O O O O O Hf O Hf O O O Hf O O Hf O O Hf O Na Sn O Sn O O Na O O Sn O O O O Sn Sn O O O O Sn", "tags": "111010011010001111101001000000111001010101100100101101010011110010001110222112122122121111221112111212121121212122121122212221212111212212121221111111111111111111111", "positions_angstrom": [[2.715, 5.616, 9.907], [1.652, 7.97, 14.757], [4.389, 0.958, 9.861], [3.048, 6.274, 8.476], [5.336, 5.828, 10.129], [3.704, 4.766, 6.011], [3.866, 1.414, 7.521], [1.219, 9.562, 14.439], [7.34, 0.624, 15.154], [5.513, 8.206, 5.396], [4.156, 3.557, 10.993], [8.765, 9.824, 6.329], [5.03, 0.634, 8.338], [2.208, 0.648, 5.572], [7.267, 1.88, 14.213], [2.496, 1.553, 11.662], [5.616, 7.141, 9.087], [9.799, 9.658, 9.607], [8.365, 1.375, 9.906], [8.962, 6.721, 6.52], [3.396, 5.822, 12.222], [8.94, 5.704, 7.8], [10.147, 10.12, 5.484], [0.699, 4.432, 14.941], [7.987, 1.631, 8.316], [7.657, 6.452, 5.55], [0.04, 3.918, 8.957], [5.44, 9.821, 7.447], [5.764, 9.775, 5.84], [8.961, 4.293, 8.596], [1.534, 9.824, 12.871], [8.236, 5.304, 11.326], [1.34, 2.996, 6.832], [3.611, 1.467, 5.921], [2.461, 5.691, 5.408], [3.999, 5.189, 10.856], [8.666, 0.412, 7.519], [1.413, 0.319, 11.604], [1.766, 6.825, 7.655], [0.655, 10.321, 9.012], [6.324, 6.992, 7.594], [8.012, 4.551, 9.898], [3.416, 2.17, 10.424], [6.371, 1.542, 8.388], [6.106, 6.777, 5.988], [8.061, 9.637, 11.485], [8.414, 3.063, 7.666], [5.112, 5.533, 5.585], [1.758, 10.061, 10.196], [1.471, 6.856, 6.046], [6.328, 8.22, 10.07], [6.51, 7.991, 12.838], [4.819, 0.511, 5.244], [2.113, 5.177, 14.879], [8.879, 8.308, 6.925], [5.775, 2.47, 13.899], [3.632, 4.993, 7.632], [3.628, 3.132, 5.598], [7.982, 3.295, 14.961], [2.363, 2.846, 9.402], [7.265, 8.213, 11.441], [7.38, 4.67, 12.608], [1.202, 9.896, 5.991], [1.726, 8.403, 5.511], [9.073, 0.142, 10.695], [1.096, 9.805, 7.595], [4.09, 7.516, 8.675], [7.354, 10.024, 5.512], [10.333, 0.763, 11.577], [0.388, 1.394, 8.842], [1.088, 2.778, 8.341], [10.402, 6.494, 5.778], [4.208, 9.37, 23.322], [9.465, 9.365, 23.334], [5.355, 0.617, 23.756], [0.43, 7.627, 18.335], [2.232, 4.128, 20.054], [0.429, 2.365, 21.937], [6.702, 9.193, 18.464], [5.681, 5.869, 21.937], [5.351, 4.12, 23.751], [7.228, 5.904, 17.925], [4.204, 5.866, 23.321], [8.211, 2.365, 21.751], [5.832, 7.385, 18.459], [1.546, 0.617, 22.219], [4.762, 5.46, 18.808], [8.525, 9.643, 19.535], [9.698, 9.137, 17.777], [8.462, 5.85, 19.657], [0.432, 9.367, 21.938], [8.206, 5.869, 21.75], [1.879, 0.628, 20.094], [7.029, 0.747, 20.118], [2.158, 2.589, 18.017], [1.541, 7.616, 22.215], [5.929, 0.572, 18.222], [3.199, 2.128, 19.608], [7.119, 4.134, 20.041], [2.915, 0.622, 23.694], [8.645, 9.966, 16.147], [0.108, 7.611, 23.749], [3.104, 6.052, 19.68], [5.351, 7.617, 23.752], [5.344, 3.811, 16.29], [4.313, 0.272, 19.473], [8.169, 0.617, 23.712], [8.647, 4.934, 16.399], [4.206, 2.366, 23.323], [9.64, 0.729, 19.872], [2.954, 5.864, 21.732], [1.803, 5.93, 18.148], [1.542, 4.115, 22.216], [2.96, 9.378, 21.734], [5.094, 2.47, 18.746], [5.686, 9.37, 21.942], [8.479, 2.275, 19.545], [10.204, 9.851, 14.921], [2.911, 4.118, 23.69], [9.463, 2.363, 23.333], [0.426, 5.864, 21.933], [7.995, 3.436, 17.702], [8.166, 7.618, 23.707], [6.796, 4.118, 22.233], [0.108, 4.114, 23.751], [7.027, 7.285, 20.135], [2.958, 2.365, 21.733], [7.573, 8.438, 15.748], [2.912, 7.619, 23.684], [9.551, 7.659, 19.803], [2.892, 9.419, 19.64], [8.007, 0.749, 17.837], [9.46, 5.863, 23.332], [9.742, 4.797, 11.767], [8.165, 4.116, 23.707], [8.215, 9.375, 21.751], [0.9, 4.114, 18.347], [0.112, 0.614, 23.754], [1.678, 7.665, 20.07], [6.8, 0.618, 22.236], [4.928, 7.724, 16.675], [5.685, 2.367, 21.943], [6.796, 7.618, 22.234], [9.769, 5.968, 17.838], [1.164, 4.325, 10.905], [9.199, 3.584, 13.225], [4.899, 5.948, 14.334], [6.06, 4.098, 18.116], [2.214, 8.838, 17.773], [4.719, 0.135, 16.732], [3.622, 2.043, 15.815], [7.234, 5.832, 15.262], [9.837, 3.926, 19.607], [3.058, 6.689, 13.958], [0.231, 3.899, 16.447], [4.229, 7.824, 19.607], [8.27, 1.847, 12.94], [2.266, 10.454, 15.325], [6.114, 7.581, 14.75], [6.061, 4.361, 14.483], [4.202, 8.401, 14.339], [0.569, 3.219, 13.864], [8.224, 6.905, 11.202], [9.812, 5.287, 14.673], [3.53, 9.156, 16.156]]}, "structure_after_r2SCAN": {"cell_angstrom": [10.5, 10.5, 29.0], "elements": "O O O Si O Si O Si O O O Si Si O Si O Si O O Si O O O Si Si O O O Si Si O Si O Si O Si O Si O Si O O Si O Si O O O O Si O O O O O O O O O O Si O Si O Si O O O O O Si O Hf Hf O Hf O O O O O O Hf O Hf Hf O Hf O Hf O O O O O Hf Hf Hf O O Hf O Hf O O O O Hf Hf O O O Hf O O O Hf O O Hf O O O Hf O O O O O O Hf O Hf O O O Hf O O Hf O O Hf O Na Sn O Sn O O Na O O Sn O O O O Sn Sn O O O O Sn", "tags": "111010011010001111101001000000111001010101100100101101010011110010001110222112122122121111221112111212121121212122121122212221212111212212121221111111111111111111111", "positions_angstrom": [[2.797, 5.638, 9.945], [2.074, 7.913, 14.706], [4.404, 0.931, 9.858], [3.048, 6.274, 8.476], [5.441, 5.798, 10.041], [3.704, 4.766, 6.011], [3.866, 1.414, 7.521], [1.696, 9.511, 14.383], [7.863, 0.606, 15.154], [5.513, 8.206, 5.396], [4.238, 3.536, 10.944], [8.765, 9.824, 6.329], [5.03, 0.634, 8.338], [2.208, 0.648, 5.572], [7.689, 1.842, 14.197], [2.555, 1.563, 11.625], [5.629, 7.151, 9.059], [9.855, 9.651, 9.602], [8.42, 1.381, 9.91], [8.962, 6.721, 6.52], [3.736, 5.825, 12.212], [8.94, 5.704, 7.8], [10.147, 10.12, 5.484], [1.144, 4.359, 14.827], [7.987, 1.631, 8.316], [7.657, 6.452, 5.55], [0.04, 3.918, 8.957], [5.44, 9.821, 7.447], [5.764, 9.775, 5.84], [8.961, 4.293, 8.596], [1.853, 9.786, 12.808], [8.391, 5.331, 11.302], [1.351, 2.979, 6.817], [3.611, 1.467, 5.921], [2.461, 5.691, 5.408], [4.133, 5.163, 10.789], [8.666, 0.412, 7.519], [1.547, 0.278, 11.561], [1.766, 6.825, 7.655], [0.702, 10.331, 9.006], [6.324, 6.992, 7.594], [8.073, 4.514, 9.947], [3.452, 2.174, 10.37], [6.371, 1.542, 8.388], [6.106, 6.777, 5.988], [8.12, 9.655, 11.466], [8.414, 3.063, 7.666], [5.112, 5.533, 5.585], [1.838, 10.028, 10.152], [1.471, 6.856, 6.046], [6.372, 8.21, 10.057], [6.732, 7.902, 12.795], [4.819, 0.511, 5.244], [2.557, 5.101, 14.837], [8.879, 8.308, 6.925], [6.17, 2.402, 13.983], [3.632, 4.993, 7.632], [3.628, 3.132, 5.598], [8.446, 3.265, 14.903], [2.397, 2.868, 9.378], [7.387, 8.206, 11.358], [7.622, 4.682, 12.639], [1.202, 9.896, 5.991], [1.726, 8.403, 5.511], [9.153, 0.148, 10.681], [1.096, 9.805, 7.595], [4.09, 7.516, 8.675], [7.354, 10.024, 5.512], [10.449, 0.656, 11.606], [0.437, 1.403, 8.898], [1.1, 2.786, 8.306], [10.402, 6.494, 5.778], [4.921, 9.229, 23.239], [10.178, 9.224, 23.251], [6.068, 0.476, 23.673], [1.042, 7.498, 18.236], [2.876, 3.986, 19.953], [1.141, 2.224, 21.855], [7.34, 9.101, 18.368], [6.393, 5.728, 21.854], [6.064, 3.978, 23.668], [7.852, 5.813, 17.875], [4.917, 5.725, 23.239], [8.924, 2.224, 21.668], [6.462, 7.293, 18.386], [2.259, 0.476, 22.137], [5.42, 5.357, 18.774], [9.153, 9.49, 19.461], [10.233, 8.957, 17.688], [9.126, 5.725, 19.569], [1.144, 9.225, 21.856], [8.919, 5.727, 21.668], [2.542, 0.492, 20.022], [7.689, 0.604, 20.044], [2.797, 2.457, 17.903], [2.254, 7.474, 22.133], [6.546, 0.472, 18.128], [3.822, 1.998, 19.508], [7.798, 4.011, 19.982], [3.628, 0.48, 23.612], [9.153, 9.877, 16.094], [0.821, 7.47, 23.666], [3.732, 5.913, 19.585], [6.063, 7.476, 23.67], [5.894, 3.738, 16.301], [4.954, 0.126, 19.362], [8.882, 0.476, 23.63], [9.15, 4.868, 16.319], [4.918, 2.225, 23.241], [10.297, 0.56, 19.77], [3.666, 5.722, 21.65], [2.436, 5.798, 18.05], [2.255, 3.974, 22.134], [3.672, 9.236, 21.651], [5.739, 2.356, 18.74], [6.399, 9.229, 21.86], [9.149, 2.121, 19.443], [10.711, 9.832, 14.927], [3.624, 3.977, 23.607], [10.176, 2.221, 23.251], [1.139, 5.723, 21.851], [8.593, 3.34, 17.63], [8.878, 7.476, 23.624], [7.509, 3.976, 22.15], [0.82, 3.973, 23.669], [7.722, 7.202, 20.048], [3.671, 2.223, 21.65], [8.06, 8.383, 15.636], [3.624, 7.478, 23.602], [10.248, 7.51, 19.758], [3.541, 9.277, 19.565], [8.635, 0.682, 17.772], [10.173, 5.722, 23.25], [9.925, 4.884, 11.725], [8.878, 3.975, 23.624], [8.928, 9.233, 21.669], [1.538, 3.977, 18.186], [0.825, 0.473, 23.671], [2.341, 7.522, 19.987], [7.513, 0.477, 22.154], [5.487, 7.706, 16.672], [6.398, 2.226, 21.86], [7.508, 7.477, 22.151], [10.385, 5.839, 17.761], [1.276, 4.302, 10.798], [9.543, 3.585, 13.126], [5.277, 5.876, 14.41], [6.684, 3.979, 18.085], [2.794, 8.745, 17.711], [5.292, 0.086, 16.659], [4.246, 1.942, 15.59], [7.679, 5.78, 15.244], [10.517, 3.754, 19.478], [3.472, 6.645, 13.936], [0.754, 3.748, 16.326], [4.873, 7.693, 19.542], [8.577, 1.875, 12.85], [2.789, 10.387, 15.24], [6.559, 7.502, 14.713], [6.482, 4.328, 14.457], [4.641, 8.332, 14.348], [0.932, 3.229, 13.674], [8.369, 6.919, 11.101], [10.286, 5.276, 14.645], [4.064, 9.135, 16.113]]}, "run_times": ["melt and quench of 2 cells with the learned potential PET-MAD, 64 runs (165 atoms): 2,116 to 9,102 s each on 4 vCPUs (AMD EPYC, Intel Xeon).", "r²SCAN relaxation, 128 runs (165 atoms): 138 to 1,027 s each on 16 vCPUs (AMD EPYC, Intel Xeon).", "HSE06 single point, 4 runs (165 atoms): 750 to 912 s each on 16 vCPUs (Intel Xeon)."]}